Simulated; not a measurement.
{"formula": "CaNi2P2", "space_group": "I4/mmm", "property": "surface energy and work function", "of": {"face": "(1 0 1)", "termination": "P, with Ni at 0.45 Å beneath it as cut"}, "method": {"name": "r²SCAN on a slab", "program": "dft", "known_error": "In our r²SCAN tests, work functions were 0.2 eV too low on average and up to 0.7 (37 faces of 16 crystals), and five elements' mean surface energies within 21% of measurement; compounds' are untested."}, "notes": ["The slab has no spin, so any moment that Ni would take up at the face is left out.", "The surface stress is rough: in our test on one face of a metal, it went from 0.8 to 1.9 N/m with the mesh and the thickness.", "The cut breaks 20.4 Ca–P (2.99 Å), 10.2 Ni–Ni (2.75 Å), 10.2 Ni–P (2.27 Å) and 5.1 P–P (2.33 Å) bonds per nm², for the two new faces together.", "The slab is bare and stoichiometric. A learned potential (PET-OMat) chose its cut and starting positions, from which r²SCAN relaxed it. A reconstruction may have been missed, and no other thickness was tried."], "values": {"surface_energy_J_per_m2": 1.23, "work_function_eV": 4.77, "tensile_surface_stress_averaged_over_directions_N_per_m": 0.3, "outer_atoms_move_out_from_slab_middle_A": {"P": -0.01}}, "structure": {"cell": {"a": 3.891, "c": 9.31}, "sites": [["Ca", "2a", 0, 0, 0], ["Ni", "4d", 0, 0.5, 0.25], ["P", "4e", 0, 0, 0.3751]], "relaxed_in": "r²SCAN", "starting_structure": "a calculated one from the Materials Project", "slab": {"atoms": 20, "thickness_A": 14.4, "surface_cell": {"a": 3.89, "b": 5.41, "gamma": 111.1}}}, "ground_state": {"method": "r²SCAN", "program": "dft", "energy_above_hull_meV_per_atom": 0, "magnetic_order": "none"}, "notes_on_the_results": {"notes": ["Another cut of this face gives 1.29 J/m²."]}, "run_times": {"this_property": ["The learned potential PET-OMat, first guess at the structure, which DFT may not use (5 atoms): 8 s on 4 vCPUs (AMD EPYC).", "The learned potential PET-OMat, screening and relaxations of candidate slabs, 3 runs (at most 112 atoms): from 33 s (1 face) to 2.6 min (12 faces) on 16 vCPUs (AMD EPYC), summing to 3.7 min.", "r²SCAN relaxation in a fixed cell, 5 runs (cell with vacuum): from 16 s (15 atoms, 100 k-points, 4 steps) to 58 s (30 atoms, 50 k-points, 5 steps) on 16 vCPUs (AMD EPYC), summing to 3.1 min.", "r²SCAN single point, 6 runs: from 22 s (10 atoms, 1,372 k-points) to 71 s (40 atoms, 70 k-points, cell with vacuum) on 16 vCPUs (AMD EPYC), summing to 4.0 min.", "r²SCAN single point, 4 runs: from 11 s (5 atoms, 14×14×14 k-mesh) to 51 s (5 atoms, 2,646 k-points) on 4 vCPUs (AMD EPYC), summing to 2.0 min.", "Together these used 3.1 vCPU-hours.", "These runs were for 5 cuts of its faces together."]}}